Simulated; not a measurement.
{"formula": "Li2Co(CO3)2", "space_group": "P2_1/c", "property": "relaxed structure and formation energy", "method": {"name": "r²SCAN+U (U = 2.3 eV on Co)", "program": "dft", "known_error": "On oxides and halides with a U in our tests, it missed measured formation enthalpies by 0.03 eV per atom and volumes by 1% on average. Its competing phases and elements may have used any of our builds. Put on one zero, their energies agreed within 0.13 meV per atom in nine of ten, but about one magnetic run in fifty ended in another state."}, "notes": ["The hull is built from a list of measured and predicted phases of these elements, in the same method. Most of those were relaxed by a learned potential and then loosely by DFT, which in a few left the potential's cell as it was.", "The energies of the metals with a U, and of O₂, F₂ and Cl₂, each have a shift that is fitted to measured formation enthalpies.", "A label such as O1 counts that element's sites, in the structure's order.", "The formation energy is relative to bcc Li, Co's fitted energy, graphite and O₂'s fitted energy.", "In our tests on oxides, the gap in r²SCAN with a U missed measured ones by 0.5 eV on average, and was about as often too wide as too narrow.", "r²SCAN+U can choose the wrong magnetic order, or give one to a crystal that really has none."], "caution": "Some of these results are doubtful; see the notes after them.", "values": {"formation_energy_eV_per_atom": -1.783, "energy_above_hull_meV_per_atom": 54, "band_gap_eV": 3.67, "gap_is_direct": false, "least_direct_gap_eV": 3.68, "density_g_per_cm3": 2.29, "volume_Å3_per_atom": 12.7, "magnetic_order": "antiferromagnetic", "kind_of_order_is_decided_in_this_method": true, "net_moment_μB_per_formula_unit": 0.0, "dimensions_of_bonding": 3, "is_polar": false, "nearest_neighbours_Å": {"C–O": 1.27, "Li–O": 1.93, "Co–O": 2.03}, "neighbours": {"Li": "4 O (1 at 1.93, 2 at 1.95 and 1 at 2.09 Å) [LiO₄, with angles of 78 to 144°]", "Co": "6 O (2 at 2.03, 2 at 2.12 and 2 at 2.19 Å)", "C": "3 O (1 at 1.27, 1 at 1.28 and 1 at 1.30 Å)", "O1": "1 C at 1.28 Å, 1 Li at 1.93 Å and 1 Co at 2.19 Å", "O2": "1 C at 1.27 Å, 1 Li at 1.95 Å and 1 Co at 2.03 Å", "O3": "1 C at 1.30 Å, 2 Li at 1.95 and 2.09 Å and 1 Co at 2.12 Å"}, "shortest_distances_of_other_pairs_Å": {"Li–Co": 2.89, "Li–Li": 3.13}, "lowest_mixture_of_other_formulas": [{"formula": "Li2CO3", "space_group": "C2/c", "share_of_atoms": 0.545, "formation_energy_eV_per_atom": -2.098, "structure_is_from": "the Materials Project"}, {"formula": "CoCO3", "space_group": "R-3c", "share_of_atoms": 0.455, "formation_energy_eV_per_atom": -1.523, "structure_is_from": "the Materials Project"}], "energy_above_that_mixture_meV_per_atom": 54}, "structure": {"cell": {"a": 5.146, "b": 7.249, "c": 8.019, "beta": 111}, "sites": [["Li", "4e", 0.4472, 0.1546, 0.8556], ["Co", "2a", 0, 0, 0], ["C", "4e", 0.1202, 0.6982, 0.2781], ["O", "4e", 0.1261, 0.2015, 0.218], ["O", "4e", 0.201, 0.7002, 0.6765], ["O", "4e", 0.2947, 0.5836, 0.3855]], "relaxed_in": "r²SCAN+U (U = 2.3 eV on Co)", "before_relaxation": {"source": "a calculated one from the Materials Project", "space_group": "P2_1/c", "cell": {"a": 5.246, "b": 7.601, "c": 7.594, "beta": 112.06}, "sites": [["Li", "4e", 0.4241, 0.1179, 0.8159], ["Co", "2a", 0, 0, 0], ["C", "4e", 0.1436, 0.7371, 0.3166], ["O", "4e", 0.0987, 0.2392, 0.1753], ["O", "4e", 0.2333, 0.6431, 0.7353], ["O", "4e", 0.3034, 0.6043, 0.3994]]}}, "notes_on_the_results": {"notes": ["DFT reaches this structure both by itself and after a learned potential has taken the relaxation's first steps. No distortion of lower symmetry was looked for, except any that an order of spins or orbitals brings, so the crystal may be unstable against one.", "The crystal's relaxation moved far from the starting structure.", "Through its 4 O, Li shares edges with 1 Li and 1 Co, and corners with 2 Co and 4 C. Through its 6 O, Co shares edges with 2 Li and 2 C, and corners with 4 Li and 2 C. Through its 3 O, C shares an edge with 1 Co, and corners with 4 Li and 1 Co.", "Another structure of this formula, one from the Materials Project in space group Fdd2, lies 12 meV per atom below the crystal. That structure has a formation energy of −1.795 eV per atom and 10.8 Å³ per atom, and is listed with 22 atoms in its primitive cell. On its own mesh of k-points, that structure's gap is 3.8 eV in r²SCAN+U (a full calculation may find another magnetic order, and a gap that differs by about 1 eV).", "Occupations of the d shells' natural orbitals, out of 1 for each spin, with U = 2.3 eV on Co: Co, majority 1.00 × 4, 0.99 and minority 0.99 × 2, 0.13, 0.11, 0.03.", "The electrons with a U may settle in several states, and this is the lowest that a search found in this cell.", "The band gap is indirect, from the zone-boundary point k = (0, 0.5, 0) to the zone-boundary point k = (0, 0, 0.5). The least direct gap lies at the zone-boundary point k = (0, 0.5, 0). Here k is in the reciprocal axes of the conventional cell."]}, "run_times": {"relaxation_and_ground_state": ["The learned potential PET-OMat, first guess at the structure, which DFT may not use (22 atoms): 12 s on 4 vCPUs (AMD EPYC).", "r²SCAN+U single point, 5 runs (22 atoms, 40 k-points): from 17 s (light settings) to 44 s (spin-polarised) on 4 vCPUs (Intel Xeon), summing to 2.5 min.", "r²SCAN+U single point, 16 runs (spin-polarised): from 4 s (22 atoms, 45 k-points) to 40 s (22 atoms, 144 k-points) on 16 vCPUs, summing to 3.6 min.", "r²SCAN+U search for the lowest filling of the orbitals, 3 runs (22 atoms, 12 k-points, spin-polarised, light settings): 49 s to 7.9 min each on 4 vCPUs (Intel Xeon), summing to 14 min.", "r²SCAN+U relaxation, 3 runs (22 atoms, spin-polarised): from 9 s (24 k-points, 2 steps) to 14 s (40 k-points, 9 steps) on 16 vCPUs, summing to 34 s.", "r²SCAN+U single point with band energies, 2 runs (22 atoms, 144 k-points, spin-polarised): 17 s (bands at 157 k-points) and 25 s (bands at 51 k-points) on 16 vCPUs.", "Together these used 2.5 vCPU-hours."]}}